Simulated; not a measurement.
{"formula": "NiRuTe4", "space_group": "P2_1/c", "property": "Bader charges", "method": {"name": "r²SCAN, with Bader's analysis of the density", "program": "our DFT code", "known_error": "In our tests on over 100 crystals, our DFT code's and VASP's mean charges of an element differed by 0.01 e in the median, and by about 0.3 e at most, in perchlorates, where our DFT code's match a calculation with all the electrons."}, "notes": ["A Bader charge is not an oxidation state: in a salt it's usually smaller, and in an alloy it also counts how the atoms share the space.", "Our own script averages the atoms' charges, and gives any maximum of the density on a bond between two like atoms of a non-metal or metalloid to those atoms.", "Electrons between the atoms, as in an electride, count as an atom's unless the density has a maximum there.", "The values leave out spin–orbit coupling.", "The remaining notes are on the crystal's structure and ground state.", "r²SCAN can give a metal moments that are too large, or that the real one lacks, and can choose the wrong order."], "structure": {"cell": {"a": 6.482, "b": 6.491, "c": 6.48, "beta": 90.31}, "sites": [["Ni", "2a", 0, 0, 0], ["Ru", "2d", 0.5, 0, 0.5], ["Te", "4e", 0.1285, 0.1243, 0.3775], ["Te", "4e", 0.3785, 0.6287, 0.3704]], "relaxed_in": "r²SCAN", "starting_structure": "a calculated one from the Alexandria database"}, "values": {"mean_charges_e": {"Ni": 0.3, "Ru": -0.04, "Te": -0.07}, "mean_basin_volumes_Å3": {"Ni": 13.4, "Ru": 17.7, "Te": 26.3}}, "ground_state": {"method": "r²SCAN", "program": "our DFT code", "energy_above_hull_meV_per_atom": 49, "magnetic_order": "antiferromagnetic"}, "run_times": {"this_property": ["Our DFT code, r²SCAN single point with Bader charges (12 atoms, 320 k-points, spin-polarised): 1.9 min on 16 vCPUs (AMD EPYC)."]}}